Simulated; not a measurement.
{"formula": "HfZr2FeCu2Al3", "space_group": "Amm2", "property": "Bader charges", "method": {"name": "r²SCAN, with Bader's analysis of the density", "program": "our DFT code", "known_error": "In our tests on over 100 crystals, our DFT code's and VASP's mean charges of an element differed by 0.01 e in the median, and by about 0.3 e at most, in perchlorates, where our DFT code's match a calculation with all the electrons."}, "notes": ["Sites are numbered by element in the order of the structure's list, and are given only where an element's atoms differ by 0.05 e or more.", "A Bader charge is not an oxidation state: in a salt it's usually smaller, and in an alloy it also counts how the atoms share the space.", "Our own script averages the atoms' charges, and gives any maximum of the density on a bond between two like atoms of a non-metal or metalloid to those atoms.", "Electrons between the atoms, as in an electride, count as an atom's unless the density has a maximum there.", "The values leave out spin–orbit coupling.", "The remaining notes are on the crystal's structure and ground state.", "r²SCAN puts the magnetic metals Cr, Fe and Co too low in energy beside many of their compounds, so one that has been made can seem unstable, most of all where that element is among its competing phases.", "A non-collinear magnetic order, of which none was calculated, may be lower.", "r²SCAN can give a metal moments that are too large, or that the real one lacks, and can choose the wrong order."], "values": {"mean_charges_e": {"Hf": 1.42, "Zr": 1.43, "Fe": -2.89, "Cu": -2.16, "Al": 0.98}, "charges_of_unlike_sites_e": {"Al1": 0.92, "Al2": 1.01}, "mean_basin_volumes_Å3": {"Hf": 15.3, "Zr": 15.1, "Fe": 24.6, "Cu": 22.1, "Al": 10.9}}, "structure": {"cell": {"a": 4.079, "b": 11.1, "c": 6.485}, "sites": [["Hf", "2a", 0, 0, 0], ["Zr", "4d", 0, 0.2054, 0.3839], ["Fe", "2a", 0, 0, 0.5971], ["Cu", "4e", 0.5, 0.1644, 0.0894], ["Al", "2b", 0.5, 0, 0.3497], ["Al", "4e", 0.5, 0.1216, 0.7113]], "relaxed_in": "r²SCAN", "starting_structure": "a calculated one from the Open Quantum Materials Database"}, "ground_state": {"method": "r²SCAN", "program": "our DFT code", "energy_above_hull_meV_per_atom": 64, "magnetic_order": "antiferromagnetic"}, "run_times": {"this_property": ["Our DFT code, r²SCAN single point with Bader charges (18 atoms, 360 k-points, spin-polarised): 2.7 min on 16 vCPUs (AMD EPYC)."]}}